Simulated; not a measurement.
{"formula": "RbNaAgBi", "space_group": "P2_1/m", "property": "relaxed structure and formation energy", "method": {"name": "r²SCAN+rVV10", "program": "our DFT code"}, "notes": ["DFT took every step of the relaxation. No distortion of lower symmetry was looked for, except any that an order of spins or orbitals brings, so the crystal may be unstable against one.", "The values with spin–orbit coupling rest on a further run, with no atom moved. All the others leave it out. In our tests on six compounds, our DFT code and VASP differed by 0.01 eV per atom on average in the coupling's effect on the formation energy.", "The hull is built from a list of measured and predicted phases of these elements, in the same method. Most of those were relaxed by a learned potential and then loosely by DFT, which in a few left the potential's cell as it was.", "In our tests the cohesive energies of 22 transition metals missed by 0.4 eV per atom on average, and a compound carries its elements' errors in proportion.", "Without spin–orbit coupling, which lowers free atoms of Tl, Pb, Bi and Po, the cohesive energy is too high.", "The formation energy is relative to bcc Rb, bcc Na, fcc Ag and rhombohedral Bi.", "Our list of phases has no other structure of this formula, so none was compared.", "With spin–orbit coupling a gap in r²SCAN+rVV10 is usually too narrow, so it needn't be nearer the real one than the gap without."], "caution": "Some of these results are doubtful; see the notes after them.", "structure": {"cell": {"a": 5.982, "b": 5.886, "c": 7.592, "beta": 105.35}, "sites": [["Rb", "2e", 0.4233, 0.25, 0.8205], ["Na", "2e", 0.8034, 0.25, 0.5082], ["Ag", "2a", 0, 0, 0], ["Bi", "2e", 0.2261, 0.25, 0.3055]], "relaxed_in": "r²SCAN+rVV10", "before_relaxation": {"source": "a calculated one from the Open Quantum Materials Database", "space_group": "P2_1/m", "cell": {"a": 6.299, "b": 6.045, "c": 7.24, "beta": 103.72}, "sites": [["Rb", "2e", 0.4408, 0.25, 0.825], ["Na", "2e", 0.8317, 0.25, 0.5123], ["Ag", "2a", 0, 0, 0], ["Bi", "2e", 0.2461, 0.25, 0.3054]]}}, "values": {"formation_energy_eV_per_atom": -0.362, "energy_above_hull_meV_per_atom": 13, "cohesive_energy_eV_per_atom": 2.28, "band_gap_eV": 0.94, "gap_is_direct": false, "least_direct_gap_eV": 1.21, "density_g_per_cm3": 5.48, "volume_Å3_per_atom": 32.22, "magnetic_order": "none", "formation_energy_with_spin_orbit_eV_per_atom": -0.348, "band_gap_with_spin_orbit_eV": 0.61, "least_direct_gap_with_spin_orbit_eV": 0.83, "dimensions_of_bonding": 3, "is_polar": false, "nearest_neighbours_Å": {"Ag–Bi": 2.78, "Na–Bi": 3.29, "Rb–Ag": 3.5}, "neighbours": {"Rb": "4 Ag (2 at 3.50 and 2 at 3.67 Å), 4 Na (1 at 3.69, 1 at 3.84 and 2 at 3.86 Å), 4 Bi (1 at 3.77, 2 at 3.88 and 1 at 4.15 Å) and 2 Rb at 3.95 Å [2 more Bi at 4.76 Å]", "Na": "4 Bi (3 at 3.29 and 1 at 3.39 Å), 4 Rb (1 at 3.69, 1 at 3.84 and 2 at 3.86 Å), 2 Na at 3.79 Å and 2 Ag at 3.89 Å", "Ag": "2 Bi at 2.78 Å, 2 Ag at 2.94 Å, 4 Rb (2 at 3.50 and 2 at 3.67 Å) and 2 Na at 3.89 Å", "Bi": "2 Ag at 2.78 Å (64° apart), 4 Na (3 at 3.29 and 1 at 3.39 Å) and 4 Rb (1 at 3.77, 2 at 3.88 and 1 at 4.15 Å) [2 more Rb at 4.76 Å]"}, "lowest_mixture_of_other_formulas": [{"formula": "Na3Bi", "space_group": "P6_3/mmc", "share_of_atoms": 0.333, "formation_energy_eV_per_atom": -0.495, "structure_is_from": "the Materials Project"}, {"formula": "Rb2AgBi", "space_group": "Cmcm", "share_of_atoms": 0.333, "formation_energy_eV_per_atom": -0.386, "structure_is_by_analogy": true}, {"formula": "RbBi", "space_group": "P2_1/c", "share_of_atoms": 0.167, "formation_energy_eV_per_atom": -0.483, "structure_is_from": "the Materials Project"}, {"formula": "Ag", "share_of_atoms": 0.167}], "energy_above_that_mixture_meV_per_atom": 13}, "notes_on_the_results": {"notes": ["No moments survive from a start with parallel spins.", "The band gap is indirect, from the zone-boundary point k = (0, 0, 0.5) to a point near k = (0.03, 0, 0.03). The least direct gap lies at a point near k = (0.03, 0, −0.22). Here k is in the reciprocal axes of the conventional cell.", "At its size, the gap in r²SCAN+rVV10 is typically 20 to 40% too narrow, by our tests, and can be under half the real one."], "on_the_method": {"known_error": "On compounds with a large volume per atom in our tests, it missed measured formation enthalpies by 0.06 eV per atom and volumes by 1.7% on average. Its competing phases and elements may have used any of our builds. Put on one zero, their energies agreed within 0.13 meV per atom in nine of ten, but about one magnetic run in fifty ended in another state."}}, "run_times": {"relaxation_and_ground_state": ["The learned potential PET-MAD, first guess at the structure, which DFT may not use (8 atoms): 13 s on 4 vCPUs (Intel Xeon).", "Our DFT code, r²SCAN+rVV10 single point, 5 runs (8 atoms): from 20 s (36 k-points, spin-polarised) to 42 s (160 k-points) on 4 vCPUs (Intel Xeon), summing to 2.4 min.", "Our DFT code, r²SCAN+rVV10 relaxation (8 atoms, 72 k-points, 6 steps): 14 s on 16 vCPUs (Intel Xeon).", "Our DFT code, r²SCAN+rVV10 relaxation, 4 runs (8 atoms): from 15 s (24 k-points, 2 steps) to 44 s (24 k-points, 9 steps) on 4 vCPUs (Intel Xeon), summing to 1.8 min.", "Our DFT code, r²SCAN+rVV10 single point with band energies (8 atoms, 90 k-points, bands at 171 k-points): 22 s on 16 vCPUs (Intel Xeon).", "Our DFT code, r²SCAN+rVV10 single point with band energies, 2 runs (8 atoms, 90 k-points): 15 s (bands at 11 k-points) and 26 s (bands at 23 k-points) on 4 vCPUs (Intel Xeon).", "Our DFT code, r²SCAN+rVV10+SOC single point with band energies, 2 runs (8 atoms, 54 k-points): 10 s (with a search for the band edges over many further k-points) and 15 s (bands at 16 k-points) on 16 vCPUs.", "Together these used 37 vCPU-minutes."]}}